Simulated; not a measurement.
{"formula": "BeSnCl4", "space_group": "Pmn2_1", "property": "relaxed structure and formation energy", "method": {"name": "r²SCAN+rVV10", "program": "dft"}, "notes": ["A learned potential took the relaxation's first steps, and DFT finished it. No distortion of lower symmetry was looked for, except any that an order of spins or orbitals brings, so the crystal may be unstable against one.", "The values with spin–orbit coupling rest on a further run, with no atom moved. All the others leave it out.", "The hull is built from a list of measured and predicted phases of these elements, in the same method. Most of those were relaxed by a learned potential and then loosely by DFT, which in a few left the potential's cell as it was.", "A label such as Cl1 counts that element's sites, in the structure's order.", "The formation energy is relative to hcp Be, grey Sn and Cl₂ molecules.", "Our list of phases has no other structure of this formula, so none was compared.", "The gap of a halide in r²SCAN+rVV10 is typically 25 to 35% too narrow, by our tests.", "With spin–orbit coupling a gap in r²SCAN+rVV10 is usually too narrow, so it needn't be nearer the real one than the gap without."], "values": {"formation_energy_eV_per_atom": -1.422, "energy_above_hull_meV_per_atom": 41, "cohesive_energy_eV_per_atom": 3.52, "band_gap_eV": 3.37, "gap_is_direct": false, "least_direct_gap_eV": 3.49, "density_g_per_cm3": 2.95, "volume_Å3_per_atom": 25.32, "magnetic_order": "none", "formation_energy_with_spin_orbit_eV_per_atom": -1.416, "band_gap_with_spin_orbit_eV": 3.18, "least_direct_gap_with_spin_orbit_eV": 3.36, "dimensions_of_bonding": 3, "is_polar": true, "nearest_neighbours_Å": {"Be–Cl": 2.0, "Sn–Cl": 2.72}, "neighbours": {"Be": "4 Cl (1 at 2.00, 1 at 2.01 and 2 at 2.05 Å) [BeCl₄ tetrahedron, angles 100 to 115°]", "Sn": "6 Cl (4 at 2.72 to 2.76 and 2 at 3.10 Å)", "Cl1": "1 Be at 2.01 Å and 1 Sn at 2.72 Å", "Cl2": "1 Be at 2.00 Å and 1 Sn at 2.75 Å", "Cl3": "1 Be at 2.05 Å and 2 Sn at 2.76 and 3.10 Å"}, "shortest_distances_of_other_pairs_Å": {"Be–Sn": 3.55}, "lowest_mixture_of_other_formulas": [{"formula": "BeCl2", "space_group": "I4_1/acd", "share_of_atoms": 0.5, "formation_energy_eV_per_atom": -1.707, "structure_is_from": "the Materials Project"}, {"formula": "SnCl2", "space_group": "Pnma", "share_of_atoms": 0.5, "formation_energy_eV_per_atom": -1.218, "structure_is_from": "the Materials Project"}], "energy_above_that_mixture_meV_per_atom": 41}, "structure": {"cell": {"a": 8.635, "b": 5.89, "c": 5.973}, "sites": [["Be", "2a", 0, 0.174, 0], ["Sn", "2a", 0, 0.5973, 0.4233], ["Cl", "2a", 0, 0.2049, 0.6647], ["Cl", "2a", 0, 0.8362, 0.0286], ["Cl", "4b", 0.1841, 0.3254, 0.1583]], "relaxed_in": "r²SCAN+rVV10", "before_relaxation": {"source": "a calculated one from the Alexandria database", "space_group": "Pmn2_1", "cell": {"a": 8.972, "b": 6.157, "c": 6.083}, "sites": [["Be", "2a", 0, 0.1744, 0], ["Sn", "2a", 0, 0.573, 0.4105], ["Cl", "2a", 0, 0.2006, 0.6703], ["Cl", "2a", 0, 0.852, 0.0467], ["Cl", "4b", 0.1791, 0.3268, 0.1492]]}}, "notes_on_the_results": {"notes": ["Through its 4 Cl, Be shares an edge with 1 Sn, and corners with 4 Sn. Through its 6 Cl, Sn shares an edge with 1 Be, and corners with 4 Be and 4 Sn (Sn–Cl–Sn 133°).", "No moments survive from a start with parallel spins.", "The band gap is indirect, from a point near k = (0.25, 0.5, 0) to the zone-boundary point k = (0.5, 0.5, 0.5). The least direct gap lies at a point near k = (0.25, 0.5, 0). Here k is in the reciprocal axes of the conventional cell."], "on_the_method": {"known_error": "On compounds with a large volume per atom in our tests, it missed measured formation enthalpies by 0.06 eV per atom and volumes by 1.7% on average. Its competing phases and elements may have used any of our builds. Put on one zero, their energies agreed within 0.13 meV per atom in nine of ten, but about one magnetic run in fifty ended in another state."}}, "run_times": {"relaxation_and_ground_state": ["The learned potential PET-MAD, first guess at the structure, which DFT may not use (12 atoms): 8 s on 4 vCPUs (AMD EPYC).", "r²SCAN+rVV10 single point, 2 runs (12 atoms): 14 s (24 k-points) and 23 s (36 k-points, spin-polarised) on 4 vCPUs (Intel Xeon).", "r²SCAN+rVV10 relaxation, 2 runs (12 atoms): 10 s (150 k-points, 2 steps) and 13 s (36 k-points, 8 steps) on 16 vCPUs.", "r²SCAN+rVV10 single point with band energies, 2 runs (12 atoms, 36 k-points): 13 s (bands at 59 k-points) and 16 s (bands at 73 k-points) on 16 vCPUs (Intel Xeon).", "r²SCAN+rVV10 single point with band energies, 4 runs (12 atoms, 36 k-points): from 15 s to 23 s (both of those: bands at 7 k-points) on 4 vCPUs (Intel Xeon), summing to 80 s.", "r²SCAN+rVV10+SOC single point with band energies, 2 runs (12 atoms, 24 k-points): 13 s (bands at 15 k-points) and 44 s (with a search for the band edges over many further k-points) on 16 vCPUs (Intel Xeon).", "Together these used 37 vCPU-minutes."]}}